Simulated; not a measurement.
{"formula": "Sb4Te3", "space_group": "R-3m", "property": "lattice thermal conductivity", "of": {"temperature_K": 600}, "method": {"name": "the phonons' Boltzmann equation with three-phonon, four-phonon and isotope scattering but none by electrons, and wave-like tunnelling between branches, on forces from r²SCAN+rVV10", "program": "The DFT code, phono3py 4.13 and FourPhonon 1.3, with our own scripts for the force constants", "known_error": "Our test against measurement left out runs that failed such a check."}, "notes": ["An element's sites are numbered in the order in which the structure lists them.", "The supercells' electrons are smeared by 0.2 eV, which weakens any anomaly that comes from the Fermi surface.", "Wavevectors q are in the reciprocal axes of the conventional cell.", "The values leave out spin–orbit coupling.", "The remaining notes are on the crystal's structure and ground state.", "The ground state's two gaps alone don't show whether spin–orbit coupling has inverted the bands."], "caution": "Some of these results are doubtful; see the notes after them.", "values": {"conductivity_W_per_m_K": null}, "structure": {"cell": {"a": 4.304, "c": 42.137}, "sites": [["Sb", "6c", 0, 0, 0.1485], ["Sb", "6c", 0, 0, 0.2868], ["Te", "3a", 0, 0, 0], ["Te", "6c", 0, 0, 0.4201]], "relaxed_in": "r²SCAN+rVV10", "starting_structure": "a calculated one from the Materials Cloud three-dimensional crystals database, as copied in the data set Massive Atomic Diversity"}, "ground_state": {"method": "r²SCAN+rVV10", "program": "dft", "energy_above_hull_meV_per_atom": 6, "magnetic_order": "none"}, "notes_on_the_results": {"notes": ["The conductivity isn't settled, since much of the heat would pass by tunnelling between modes, which this method overestimates in a crystal of weakly bound layers, chains or molecules.", "The solution itself came to 0.81 W/(m K), as a mean over directions. That and the figures below may be far off, and count as no values. The force constants were fitted to the forces in 114 randomly displaced supercells, without the long-range forces of Born charges, which need a gap.", "By direction, the solution came to 1.04 W/(m K) in the plane of a and b, and 0.36 along c. The lowest isn't settled, since much of it is tunnelling between modes, which this method overestimates across weakly bound layers or chains.", "In r²SCAN+rVV10 the crystal has no gap, or one of under 0.1 eV. Heat that electrons carry, which is most of a good metal's, is left out, and so is their scattering of phonons. In our test, InAs, InSb and black phosphorus, whose calculated gaps are under 0.1 eV, came within 13% of their measured conductivities. Cu, TiC and θ-TaN came within 15% of the lattice's part in published calculations that have that scattering, but W was 4 times as high. Al was about 2 to 3.5 times as high as published even without it. TiN, HfN, TaC and NbC, which were checked for their high values, were 4 to 9 times as high as published lattice parts.", "The heat capacity is 1.28 MJ/(m³ K). In displacements as large as classical thermal motion's, the cubic forces are 29% of the harmonic ones. The strongest bonds set that figure, which says little of a loosely held atom. Over all the modes, most of which carry little heat, the phonons' widths are on average 6.2% of their frequencies, and would be 3.9% without four-phonon scattering. Four-phonon collisions make 22% of the scattering of those that carry the heat.", "Half of the heat is carried by phonons below 42 cm⁻¹, and nine tenths below 103, in a spectrum that reaches 176. Half is carried by free paths of over 4.7 nm, in modes that hold 5.5% of the heat capacity. Half is carried by phonons that are faster than 1.3 km/s, and half by those that live longer than 3.6 ps. These medians follow whichever modes still carry the heat, so more scattering can raise them.", "By frequency, in steps of 20 cm⁻¹ from zero, the shares of the heat are 14, 33, 29, 12, 2, 3, 2 and 4%, with 1% above 160. By branch, counted from the lowest at each wavevector, the first 6 carry 18, 16, 18, 9, 9 and 7%, and the other 15 together 23%.", "These are the 8 modes with the largest shares of the heat on this mesh of 1,521 wavevectors, each with its number of equivalent wavevectors, its frequency, speed and lifetime, and their joint share: branch 3 at q = (0, 1/13, 1/3), ×6, 22 cm⁻¹, 2.9 km/s, 17 ps, 3.1%; branch 3 at q = (1/13, 0, 0), ×6, 22 cm⁻¹, 2.8 km/s, 9.5 ps, 1.9%; branch 1 at q = (1/13, 0, 1/3), ×6, 10 cm⁻¹, 1.6 km/s, 23 ps, 1.2%; branch 2 at q = (1/13, 0, 0), ×6, 12 cm⁻¹, 1.9 km/s, 14 ps, 1.2%; branch 1 at q = (1/13, 0, 0), ×6, 12 cm⁻¹, 1.9 km/s, 12 ps, 1.1%; branch 2 at q = (1/13, 0, 1/3), ×6, 10 cm⁻¹, 1.6 km/s, 17 ps, 1.0%; branch 3 at q = (0, 0, 1/3), ×2, 6 cm⁻¹, 2.3 km/s, 78 ps, 1.0%; branch 3 at q = (0, 1/13, 2/3), ×6, 24 cm⁻¹, 2.2 km/s, 10 ps, 0.8%. The modes nearest Γ also stand for the longer waves that the mesh misses, so their shares, and those of the lowest frequencies, depend on the mesh. The four-phonon rates are sampled at random, so the lifetime and share of a mode that is scattered mostly that way can be far off.", "It would be 28% higher without four-phonon scattering, the same with one isotope of each element, and 4% lower by relaxation times, which treat every collision as resisting the flow. Tunnelling between modes gives 21% of it, or 0.17 W/(m K), which is left out of the shares of the heat above. Our own correction for the longest sound waves, which phono3py's mesh samples poorly, gives 4% of the conductivity. In grains of 100 nm, whose walls scatter every phonon, it is 0.76 W/(m K), or 94% as much. Of the heat in those grains, tunnelling aside, half is carried below 44 cm⁻¹ and nine tenths below 113, and the lowest three branches carry 49%. Tunnelling isn't calculated again for the mean values without four-phonon scattering, with one isotope of each element and in grains, but is held at 0.17 W/(m K).", "By the fitted force constants, the lowest optical mode at Γ is 29 cm⁻¹, moving the atoms mostly perpendicular to c, with 93% of its kinetic energy on Sb (69% on Sb1 and 24% on Sb2); and the lowest mode of the waves that double the cell, at q = (0, 0, 3/2), is 18 cm⁻¹, moving the atoms mostly perpendicular to c, with 51% of its kinetic energy on Te (34% on Te2 and 17% on Te1) and 49% on Sb (49% on Sb2). Under 40 cm⁻¹ the fit can be off by tens of cm⁻¹, and can hide a weak instability.", "At 600 K its phonons are strongly damped. Heat then also shifts their frequencies, which is left out, and can change the value by a third or more.", "A separate calculation of its harmonic spectrum, by frozen waves, found no imaginary mode at its own wavevectors.", "The remaining notes are on the crystal's structure and ground state.", "The ground state's bands, in r²SCAN+rVV10, touch or overlap only slightly, and that functional can close a real gap."]}, "run_times": {"this_property": ["Drawing of randomly displaced supercells: 1 s on 4 vCPUs (AMD EPYC).", "r²SCAN+rVV10 single point, 118 runs: from 13 s (28 atoms, 18 k-points) to 50 s (35 atoms, 48 k-points) on 16 vCPUs (AMD EPYC), summing to 45 min.", "phono3py and FourPhonon, phonon Boltzmann transport with three-phonon scattering and randomly sampled four-phonon processes, after a fit of force constants to given forces (7 atoms, 1,521 three-phonon q-points): 4.2 min on 16 vCPUs (Intel Xeon).", "Together these used 13 vCPU-hours."]}}